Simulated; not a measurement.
{"property": "adsorption energy beyond DFT", "adsorbate": "AlCl3", "adsorbate_name": "aluminium trichloride", "adsorbate_formula": "AlCl3", "surface": "a free monolayer of WS₂", "series": ["Adsorption of the methylaluminium chlorides on a free monolayer of WS₂, changing the number of Cl", "Adsorption of compounds of Al on a free monolayer of WS₂, changing the ligands", "Adsorption of AlCl3 on layered materials, changing the material"], "definition": "The energy of the slab with one adsorbate, less those of the relaxed clean slab and the free adsorbate, so that a negative one means binding. It has no zero-point, thermal or spin–orbit term.", "slab": "The sheet has the bulk crystal's lattice, and one atom is held so that it can't drift. Its cell has 32 S and 16 W, and one adsorbate on one side, which is 0.72 per nm².", "structures": "A value beyond DFT is from single points on r²SCAN+rVV10's lattice and structures, and not at its own minimum. The structure with the adsorbate is the lowest found in which it stays whole, from poses that learned potentials proposed. Its Al is bonded to 1 S of the surface.", "methods": {"RPA": "Exact exchange and the RPA's correlation on PBEsol's orbitals, with PAW, cutoffs of 570 eV for the orbitals and 200 eV for the response, and the DFT code's own corrections for that cutoff and for the mesh. It takes the whole slab, without spin, in a cell 18 Å high, with the k-point (0.5, 0.5), and the free adsorbate in a box. rSE adds renormalised single excitations.", "the functionals": "Plane-wave PAW DFT, with a dipole correction and Gaussian smearing of 0.01 eV, extrapolated to none. r²SCAN+rVV10 relaxed the slabs at a cutoff of 570 eV with a shifted 2×2 mesh. rev-vdW-DF2, RPBE-D3, HSE06-D3 and ωB97M-V are self-consistent single points on those structures, at 510 eV (570 for ωB97M-V). D3 is the dftd3 library's, with zero damping for RPBE and Becke–Johnson damping for HSE06. The free adsorbate is in a box, at Γ. The DFT code's cutoffs are the middle of a smooth edge, and its single points have its search for lower electronic states. The slab's runs have no spin, and that with the adsorbate was tested for a magnetic state."}, "known_errors": {"beyond DFT": "This sort of face and adsorbate is unchecked against measurements. In 76 adsorptions on covalent faces, mostly weak ones (with a median of 0.4 eV), correcting a cluster to CCSD(T) moved RPA+rSE by 0.03 eV (6%) on average, and the RPA alone lay 0.09 eV (17%) from the result. In tests of convergence alone, a finer mesh or a higher response cutoff moved the RPA by 0.01 eV (1%) on average.", "the functionals": "Against 9 measured energies of hydrocarbons, N₂ and CO on graphite or graphene, r²SCAN+rVV10 passed our check. It missed them by 0.01 eV on average (3% of their mean), and changes between like cases by 0.02 eV (7%). The other methods' errors in the energies were 6% in rev-vdW-DF2 and 6% in RPBE-D3. None of those adsorbates had Al or Cl, so this case counts as unchecked. In 76 adsorptions of molecules on silicon and, less often, its oxide and nitride, mostly weak ones, the mean differences from our values corrected to CCSD(T) were 8% (0.05 eV) for r²SCAN+rVV10, 10% for rev-vdW-DF2, 12% for ωB97M-V, 15% for RPBE-D3 and 17% for HSE06-D3. In 70 random cases, two searches that were at least as thorough as this one differed by over 0.05 eV in five (by up to 1.2 eV, or about 50%), and in a sixth only one of them found a minimum with the molecule whole. So a lower structure is missed in a few per cent or more. In 25 cases, 1.3 to 2 times the area moved the energy by 0.02 eV on average (1%), and 0.19 at most. In 27 cases on nine crystalline faces, a slab half as thick again moved it by 0.01 eV on average (1%) and 0.08 at most, but on rutile TiO₂(110) the thickness moved it by up to 0.3 eV (12%)."}, "notes": ["The energies count from a single molecule, but its vapour can be largely dimers or larger clusters, from which it would bind less strongly."], "adsorption_energy_eV": {"RPA+rSE": -0.73, "RPA": -0.57, "r²SCAN+rVV10": -0.72, "rev-vdW-DF2": -0.68, "RPBE-D3": -0.8, "HSE06-D3": -1.09, "ωB97M-V": -0.78}, "agreement": "All the methods agree on the sign.", "parts_of_RPA+rSE_eV": {"without_correlation": 0.62, "RPA_correlation": -1.19, "single_excitations": -0.16}, "structure": {"about": "In Å, from the slab's nearest atom, with z along the outward normal.", "cell_ang": [[12.682, 0.0, 0.0], [-6.341, 10.983, 0.0], [0.0, 0.0, 24.0]], "adsorbate": ["Al 0.00 0.00 2.57", "Cl -1.79 1.02 2.98", "Cl 0.01 -2.05 2.98", "Cl 1.77 1.04 2.98"], "nearest_atoms_of_the_slab": ["S 0.00 0.00 0.00", "S -3.19 -0.01 -0.03", "S 1.59 2.77 -0.03", "S 1.60 -2.76 -0.03", "S -1.59 2.77 -0.02", "S -1.60 -2.76 -0.02", "S 3.19 -0.01 -0.02", "W -1.60 0.92 -1.57", "W 1.60 0.92 -1.57", "W 0.00 -1.85 -1.57"]}, "run_times": ["the RPA on PBEsol's orbitals, in the DFT code (52 atoms): 49 s on one H100.", "the RPA on PBEsol's orbitals, in the DFT code (48 atoms): 38 s on one H200.", "the RPA on PBEsol's orbitals, for the free adsorbate, in the DFT code (4 atoms): 21 s on one H100."]}